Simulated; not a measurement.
{"formula": "HfRh2Pd", "space_group": "P4/mmm", "property": "Bader charges", "method": {"name": "r²SCAN, with Bader's analysis of the density", "program": "our DFT code", "known_error": "In our tests on over 100 crystals, our DFT code's and VASP's mean charges of an element differed by 0.01 e in the median, and by about 0.3 e at most, in perchlorates, where our DFT code's match a calculation with all the electrons."}, "notes": ["A Bader charge is not an oxidation state: in a salt it's usually smaller, and in an alloy it also counts how the atoms share the space.", "Our own script averages the atoms' charges, and gives any maximum of the density on a bond between two like atoms of a non-metal or metalloid to those atoms.", "Electrons between the atoms, as in an electride, count as an atom's unless the density has a maximum there.", "The values leave out spin–orbit coupling."], "values": {"mean_charges_e": {"Hf": 1.8, "Rh": -0.61, "Pd": -0.57}, "mean_basin_volumes_Å3": {"Hf": 11.9, "Rh": 16.5, "Pd": 16.1}}, "structure": {"cell": {"a": 3.977, "c": 3.854}, "sites": [["Hf", "1a", 0, 0, 0], ["Rh", "2e", 0, 0.5, 0.5], ["Pd", "1c", 0.5, 0.5, 0]], "relaxed_in": "r²SCAN", "starting_structure": "a calculated one from the Alexandria database"}, "ground_state": {"method": "r²SCAN", "program": "our DFT code", "energy_above_hull_meV_per_atom": 41, "magnetic_order": "none"}, "run_times": {"this_property": ["Our DFT code, r²SCAN single point with Bader charges (4 atoms, 3,528 k-points): 26 s on 4 vCPUs (AMD EPYC)."]}}